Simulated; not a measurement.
{"formula": "Mg2Pb", "space_group": "Fm-3m", "property": "the elastic constants, and the bulk, shear and Young's moduli", "method": {"name": "small strains, starting from the crystal as relaxed in LDA", "program": "our DFT code", "run_in": "LDA", "as_run": ["Our DFT code strained the relaxed crystal, in LDA."], "in_general": "The cell is strained slightly along each independent direction, its atoms are relaxed, and the elastic constants are read from the stresses, in the ground state's own method and magnetic order. The moduli are Hill's means for a dense polycrystal at 0 K. They say how a perfect crystal gives at first, and nothing of when it yields or breaks. Our DFT code, VASP or ABINIT gives the forces and stresses, and our own scripts fit the constants to them. Outside our DFT code they also relax the atoms, and they correct VASP's stress for its cutoff."}, "notes": ["Our DFT code strained the relaxed crystal, in LDA."], "values": {"bulk_modulus_in_GPa": 42, "shear_modulus_in_GPa": 28, "Young's_modulus_in_GPa": 68}, "structure": {"cell": {"a": 6.748}, "sites": [["Mg", "8c", 0.25, 0.25, 0.25], ["Pb", "4a", 0, 0, 0]], "relaxed_in": "LDA", "starting_structure": "a measured one from the Crystallography Open Database"}, "notes_on_the_results": {"notes": ["Elastic constants in GPa (atoms relaxed under strains of about 2%): C₁₁ = 73.2, C₁₂ = 26.9, C₄₄ = 31.1.", "A polycrystal, by Hill's mean: bulk modulus 42.4 GPa, shear modulus 27.7 GPa, Young's modulus 68.1 GPa, Poisson's ratio 0.23."]}, "run_times": {"this_calculation": ["Our DFT code, LDA relaxation in a fixed cell for the elastic constants, 2 runs (3 atoms, 16×16×16 k-mesh, 3 steps): 29 to 38 s each on 16 vCPUs (Intel Xeon)."]}}